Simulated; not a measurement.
{"formula": "SiC", "space_group": "P3m1", "property": "phonon spectrum", "method": {"name": "harmonic phonons by finite displacements in r²SCAN", "program": "Our DFT code for the forces and phonopy 4.13 for the interpolation, with our own scripts for the force constants and sums", "known_error": "In our tests of r²SCAN on insulators without moments, the highest optical frequency at Γ, without any longitudinal shift, was typically 1.3% from the measured one (91 crystals) and the entropy at 298 K 1.2% (62), with nine in ten within about 6 and 4%, but one soft polar mode was 30% too low."}, "notes": ["The force constants are from frozen waves at 8 distinct wavevectors, on a superlattice that is at least 12 Å across.", "The LO–TO splitting is from Born charges and ε∞ found by perturbation theory in our DFT code with r²SCAN.", "The optical frequencies at Γ are without the shift of the longitudinal modes.", "The sums over the modes are given whether or not the crystal survives to each temperature, and leave out anharmonicity and thermal expansion.", "An instability between the calculated wavevectors could be missed, as could a weak one to a uniform strain.", "The Debye temperature is that of a Debye spectrum with the same mean frequency, and can lie far from the usual one, which rests on the sound waves.", "The dispersion's lines are in the reciprocal axes of the conventional cell, and run from Γ up to the wave that doubles the primitive cell. A point with * is interpolated, which is least sure for the lowest branches, and can make a real mode imaginary. At ζ = 0 the longitudinal modes have their shift for that direction.", "The remaining notes are on the crystal's structure and ground state.", "The gap in r²SCAN is typically 20 to 30% too narrow, by our tests."], "caution": "The crystal's structure or ground state is in some doubt; see the notes after the results.", "structure": {"cell": {"a": 3.078, "c": 12.593}, "sites": [["Si", "1a", 0, 0, 0], ["Si", "1a", 0, 0, 0.4005], ["Si", "1b", "1/3", "2/3", 0.2001], ["Si", "1b", "1/3", "2/3", 0.6005], ["Si", "1c", "2/3", "1/3", 0.8003], ["C", "1a", 0, 0, 0.15], ["C", "1a", 0, 0, 0.5509], ["C", "1b", "1/3", "2/3", 0.3505], ["C", "1b", "1/3", "2/3", 0.7505], ["C", "1c", "2/3", "1/3", 0.9503]], "relaxed_in": "r²SCAN", "starting_structure": "a calculated one from the Materials Project"}, "values": {"has_imaginary_modes": false, "highest_frequency_cm-1": 979, "optical_frequencies_at_gamma_cm-1": [172, 172, 174, 174, 259, 259, 263, 263, 336, 337, 570, 578, 766, 766, 775, 775, 788, 788, 788, 789, 789, 800, 800, 865, 868, 942, 944], "highest_longitudinal_frequency_at_gamma_cm-1": 979, "frequencies_at_zone_boundary_cm-1": {"A": [93, 93, 96, 96, 174, 175, 228, 228, 229, 229, 272, 272, 472, 475, 615, 765, 765, 780, 780, 780, 780, 796, 796, 798, 798, 845, 906, 908, 964, 968], "L": [271, 300, 321, 322, 347, 354, 370, 372, 404, 432, 560, 567, 596, 602, 634, 759, 760, 766, 766, 769, 770, 773, 774, 783, 794, 836, 845, 854, 860, 862], "M": [286, 289, 293, 340, 352, 352, 377, 391, 394, 417, 560, 564, 600, 618, 619, 760, 760, 766, 768, 768, 771, 772, 775, 780, 792, 841, 846, 849, 860, 864]}, "dispersion_cm-1": {"(ζ, 0, 0)": {"ζ = 0": [0, 0, 0, 172, 172, 173, 173, 259, 259, 263, 263, 336, 337, 570, 578, 766, 766, 775, 775, 788, 788, 788, 789, 789, 800, 865, 868, 942, 944, 979], "ζ = 1/4": [210, 214, 251, 286, 293, 297, 326, 336, 366, 413, 428, 440, 451, 526, 540, 759, 767, 771, 776, 778, 780, 781, 786, 788, 788, 868, 870, 914, 922, 940], "ζ = 1/2": [286, 289, 293, 340, 352, 352, 377, 391, 394, 417, 560, 564, 600, 618, 619, 760, 760, 766, 768, 768, 771, 772, 775, 780, 792, 841, 846, 849, 860, 864]}, "(ζ, ζ, 0)": {"ζ = 0": [0, 0, 0, 172, 172, 173, 173, 259, 259, 263, 263, 336, 337, 570, 578, 766, 766, 775, 775, 788, 788, 788, 789, 789, 800, 865, 868, 942, 944, 979], "ζ = 1/3*": [345, 346, 361, 374, 374, 439, 451, 465, 465, 477, 523, 524, 547, 563, 563, 739, 741, 756, 756, 758, 767, 768, 771, 810, 811, 843, 855, 867, 870, 871], "ζ = 1/2": [286, 289, 293, 340, 352, 352, 377, 391, 394, 417, 560, 564, 600, 618, 619, 760, 760, 766, 768, 768, 771, 772, 775, 780, 792, 841, 846, 849, 860, 864]}, "(0, 0, ζ)": {"ζ = 0": [0, 0, 0, 172, 172, 173, 173, 259, 259, 263, 263, 336, 337, 570, 578, 766, 766, 775, 775, 788, 788, 789, 789, 800, 800, 865, 868, 942, 944, 974], "ζ = 1/4*": [48, 48, 88, 136, 136, 204, 204, 247, 247, 258, 269, 269, 409, 529, 604, 766, 766, 776, 776, 784, 784, 793, 793, 800, 800, 851, 886, 926, 956, 972], "ζ = 1/2": [93, 93, 96, 96, 174, 175, 228, 228, 229, 229, 272, 272, 472, 475, 615, 765, 765, 780, 780, 780, 780, 796, 796, 798, 798, 845, 906, 908, 964, 968]}}, "density_of_states": {"bin_width_cm-1": 50, "percent_of_modes": [0, 0, 1, 1, 2, 6, 9, 9, 6, 4, 5, 6, 1, 0, 2, 30, 3, 11, 3, 1]}, "mean_frequency_cm-1": 602, "mean_frequency_by_element_cm-1": {"Si": 470, "C": 735}, "debye_temperature_of_the_mean_frequency_K": 1155, "widest_gap_cm-1": 105, "branch_groups": [{"branches": 15, "range_cm-1": [0, 634], "kinetic_energy_percent": {"Si": 84, "C": 16}}, {"branches": 10, "range_cm-1": [739, 811], "kinetic_energy_percent": {"C": 82, "Si": 18}}, {"branches": 5, "range_cm-1": [836, 979], "kinetic_energy_percent": {"C": 87, "Si": 13}}], "zero_point_energy_meV_per_atom": 112.0, "vibrational_free_energy_meV_per_atom": {"50 K": 112, "100 K": 112, "200 K": 110, "298 K": 104, "600 K": 58, "1000 K": -51}, "vibrational_entropy_J_per_K_mol_atoms": {"50 K": 0.1, "100 K": 0.7, "200 K": 3.9, "298 K": 8.1, "600 K": 20.3, "1000 K": 31.6}, "isochoric_heat_capacity_J_per_K_mol_atoms": {"50 K": 0.2, "100 K": 2.1, "200 K": 8.0, "298 K": 13.2, "600 K": 20.7, "1000 K": 23.3}, "isochoric_specific_heat_at_298_K_J_per_g_K": 0.66, "mean_on_site_force_constant_N_per_m": {"Si": 421, "C": 406}, "rms_displacement_along_one_axis_at_298_K_Å": {"Si": 0.049, "C": 0.054}, "rms_displacement_along_one_axis_at_0_K_Å": {"Si": 0.039, "C": 0.047}, "rms_displacement_by_axis_at_298_K_Å": {"Si": {"c": 0.049, "perpendicular to c": 0.049}, "C": {"c": 0.054, "perpendicular to c": 0.054}}}, "measured": ["Measured on SiC (phase not stated): Debye temperature 1200 K (298 K).", "Measured on SiC (3C, F-43m): Debye temperature 1200 K (quoted as acoustic-phonon Debye temperature, approximate).", "Measured on SiC (alpha, P63mc): heat capacity 26.8 J/(mol K) (ceramic, 298 K, sintered, drop calorimeter).", "Measured on SiC (phase not stated): heat capacity 27 J/(mol K) (293 K, high purity).", "Measured on SiC (α, P63mc): heat capacity 27.69 J/(mol K), or 13.85 J/(K·mol of atoms).", "Measured on SiC (3-layer polytype, F-43m): highest zone-centre phonon 795 cm⁻¹ (Raman).", "Measured on SiC (3C (zinc blende), F-43m): highest zone-centre phonon 797.5 cm⁻¹ (292 K, FTIR reflectance).", "Measured on SiC (phase not stated): standard entropy 16.61 J/(mol K) (298.15 K).", "Measured on SiC (phase not stated): standard entropy 8.25 J/(K·mol of atoms) (298 K).", "Measured on SiC (alpha (6H), P63mc): standard entropy 16.485 J/(mol K) (298.15 K, low-temperature calorimetry).", "Measured on SiC (phase not stated): zone-centre LO phonon 29.15 THz.", "Measured on SiC (3C, F-43m): zone-centre LO phonon 972.7 cm⁻¹ (zero-pressure intercept of fit to pressure data, Raman scattering)."], "ground_state": {"method": "r²SCAN", "program": "our DFT code", "energy_above_hull_meV_per_atom": 0, "magnetic_order": "none"}, "notes_on_the_results": {"notes": ["The zone's boundary is listed only where a wave doubles the cell. The softest mode there has 71% of its kinetic energy on Si and 29% on C, and moves the atoms mostly perpendicular to c.", "The remaining notes are on the crystal's structure and ground state.", "Another structure of this formula is level with the crystal within the error of its estimate. The estimate rests on a stored DFT result in VASP's r²SCAN, shifted by a fit to the scale of our DFT code's r²SCAN. Only the shift depends on a structure that a learned potential relaxed."]}, "run_times": {"this_property": ["Our DFT code, r²SCAN single point, 21 runs (10 atoms, 288 k-points): 8 to 15 s each on 4 vCPUs (AMD EPYC), summing to 4.6 min.", "Our DFT code, r²SCAN single point, 120 runs: from 6 s (20 atoms, 144 k-points) to 18 s (40 atoms, 72 k-points) on 16 vCPUs, summing to 24 min.", "Our DFT code, r²SCAN DFPT permittivity and Born charges with their ground state (10 atoms, 144 k-points, further k-points of its own for the field's response): 10 s on 16 vCPUs (AMD EPYC).", "phonopy, phonon spectrum and thermal properties from given force constants (10 atoms): 4 s on 4 vCPUs (Intel Xeon).", "phonopy, phonon density of states from given force constants (10 atoms): 2 s on 4 vCPUs (AMD EPYC).", "phonopy, phonon dispersion from given force constants (10 atoms): 2 s on 4 vCPUs (AMD EPYC).", "Together these used 6.7 vCPU-hours."]}}